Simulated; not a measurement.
{"formula": "BaRhGe", "space_group": "P2_1/c", "property": "electric field gradients and quadrupole couplings", "method": {"name": "r²SCAN", "program": "dft", "known_error": "In our tests on 74 crystals, 83 quadrupole couplings of various elements lay typically 10% from the measured ones, and within 25% four times in five, though small ones can be far off."}, "notes": ["The gradients are for atoms at rest. Vzz is the tensor's principal value of largest size. A coupling is the size of eQVzz/h, for the isotope's tabulated quadrupole moment Q (Stone, IAEA, INDC(NDS)-0833, 2021)."], "caution": "Some of these results are doubtful; see the notes after them.", "structure": {"cell": {"a": 6.841, "b": 7.081, "c": 8.023, "beta": 123.56}, "sites": [["Ba", "4e", 0.1922, 0.1209, 0.3891], ["Rh", "4e", 0.3896, 0.6115, 0.3223], ["Ge", "4e", 0.3469, 0.6504, 0.5994]], "relaxed_in": "r²SCAN", "starting_structure": "a guess, made by putting other elements into another crystal's structure, and relaxing or resizing it with learned potentials"}, "values": {"sites": {"Ba": {"Vzz_1e21_V_per_m2": -5.38, "asymmetry": 0.2, "Vzz_axis": "at 27° to its shortest bond (to Rh)", "isotope": "137Ba", "quadrupole_coupling_size_MHz": 30.7, "highest_NQR_line_MHz": 15.5}, "Rh": {"Vzz_1e21_V_per_m2": 8.88, "asymmetry": 0.35}, "Ge": {"Vzz_1e21_V_per_m2": 14.4, "asymmetry": 0.85, "isotope": "73Ge", "quadrupole_coupling_size_MHz": 68.3, "highest_NQR_line_MHz": 10.7}}}, "ground_state": {"method": "r²SCAN", "program": "dft", "energy_above_hull_meV_per_atom": 20, "magnetic_order": "none"}, "notes_on_the_results": {"notes": ["At Rh and Ge, a coarser mesh of k-points may change the gradient by up to a quarter, or by 0.04 × 10²¹ V/m² where it is small.", "Where the asymmetry is near 1, Vzz's sign and axis say little.", "The remaining notes are on the crystal's structure and ground state.", "The crystal lies 20 meV per atom above another structure of this formula, one from OQMD in space group P4/nmm."]}, "run_times": {"this_property": ["r²SCAN single point with electric field gradients, 2 runs (12 atoms): 21 s (576 k-points) and 28 s (280 k-points) on 16 vCPUs."]}}